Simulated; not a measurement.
{"formula": "LiTi3Se6", "space_group": "P-3m1", "property": "phonon-limited electrical resistivity", "method": {"name": "An attempt at harmonic phonons and their coupling to the electrons by linear response in r²SCAN, without spin–orbit coupling", "program": "dft", "known_error": "In our tests, several metals that have been made had an imaginary phonon in PBEsol, and of the 48 that didn't, three had one in r²SCAN."}, "notes": ["The run wasn't on the structure given, but on the one to which it relaxes again in r²SCAN without dispersion forces or moments.", "The remaining notes are on the crystal's structure and ground state.", "Without a U, r²SCAN+rVV10 can turn an insulating sulfide or selenide with moments into a metal, as r²SCAN did GaV₄S₈ in our tests, though most such metals had no gap in HSE06 either."], "caution": "The crystal's structure or ground state is in some doubt; see the notes after the results.", "values": {"resistivity_300K_microohm_cm": null}, "structure": {"cell": {"a": 3.578, "c": 18.547}, "sites": [["Li", "1a", 0, 0, 0], ["Ti", "1b", 0, 0, 0.5], ["Ti", "2c", 0, 0, 0.1768], ["Se", "2d", "1/3", "2/3", 0.0911], ["Se", "2d", "1/3", "2/3", 0.4187], ["Se", "2d", "1/3", "2/3", 0.7439]], "relaxed_in": "r²SCAN+rVV10", "starting_structure": "a calculated one from the Materials Project"}, "ground_state": {"method": "r²SCAN+rVV10", "program": "dft", "energy_above_hull_meV_per_atom": 14, "magnetic_order": "ferromagnetic", "kind_of_order_is_decided_in_this_method": false}, "notes_on_the_results": {"notes": ["No value is given. The ground state has moments, which a run in PBEsol didn't keep, and this calculation is of the crystal without them.", "In r²SCAN it has an imaginary harmonic phonon, of 3.0i meV at q = (0.5, 0, 0) in the reciprocal axes of the cell that is given. The crystal may distort, or be held by its atoms' own motion, or the functional may be wrong. A mode this small can also come from too few k-points. In that phonon, Ti has 85% of the atoms' mean square displacement and Se 15%. That displacement is 100% in the plane of a and b. Of the mean square motion between Ti and its nearest neighbours (Se), 43% is along the bonds and the rest across them.", "The remaining notes are on the crystal's structure and ground state.", "The crystal's relaxation moved far from the starting structure.", "The crystal lies 14 meV per atom above another structure of this formula, one built by analogy with a form of MnTi₃Se₆, in space group R-3.", "The magnetic order is undecided, since the lowest states are too close to rank with confidence. DFT often gives a metal weak moments that the real one lacks, so this one's may not be real."]}, "run_times": {"this_property": ["r²SCAN single point (10 atoms, 98 k-points): 11 s on 4 vCPUs (Intel Xeon).", "r²SCAN relaxation, 2 runs (10 atoms): 12 s (225 k-points, 6 steps) and 12 s (450 k-points, 2 steps) on 16 vCPUs (Intel Xeon).", "r²SCAN DFPT electron–phonon coupling with its ground state, Boltzmann resistivity and Eliashberg equations, stopped early after an imaginary phonon (10 atoms, 128 k-points, 16-point q-mesh): 4.4 min on 60 vCPUs (Intel Xeon).", "Together these used 4.5 vCPU-hours."]}}